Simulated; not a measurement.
{"formula": "Ba3NiOs2O9", "space_group": "P-3m1", "property": "effective masses", "method": {"name": "r²SCAN+U without spin–orbit coupling or phonons, as the bare bands' conductivity masses, averaged over each edge's carriers at 300 K", "program": "The DFT code and BoltzTraP2 26.3.1"}, "notes": ["A carrier's mass is the harmonic mean over directions.", "The distance to the next band is the least at one k-point, among the states within 0.1 eV of the edge.", "Spin–orbit coupling on its heavy atoms can change the masses markedly.", "The moments are held in their order, which a real crystal may have lost at 300 K. Another order, even of nearly the same energy, can halve or double a heavy mass.", "Values are capped at 50 mₑ. A heavier mass is only rough, and the interpolation's noise can make it far too light.", "These masses can depend strongly on the U, and with the same U two codes differed by a quarter in one of our tests. Real carriers in such a crystal may hop as small polarons, which are left out.", "The remaining notes are on the crystal's structure and ground state.", "With spin–orbit coupling a gap in r²SCAN+U is usually too narrow, so it needn't be nearer the real one than the gap without.", "The magnetic orders were compared without spin–orbit coupling, which is strong on Os, and can change which is lowest.", "r²SCAN+U can choose the wrong magnetic order, or give one to a crystal that really has none."], "caution": "Some of these results are doubtful; see the notes after them.", "structure": {"cell": {"a": 5.695, "c": 6.987}, "sites": [["Ba", "1a", 0, 0, 0], ["Ba", "2d", "1/3", "2/3", 0.3419], ["Ni", "1b", 0, 0, 0.5], ["Os", "2d", "1/3", "2/3", 0.8336], ["O", "3e", 0.5, 0, 0], ["O", "6i", 0.1726, 0.8274, 0.6758]], "relaxed_in": "r²SCAN+U (U = 2.4 eV on Ni)", "starting_structure": "a calculated one, made by putting other elements into a structure from the Materials Project or the Crystallography Open Database and relaxing it with the learned potential PET-OMat"}, "values": {"electron_mass_mₑ": 5.3, "electron_masses_by_direction_mₑ": {"in the ab plane": 3.6, "along c": "over 50"}, "electron_density_of_states_mass_mₑ": 9.0, "effective_density_of_conduction_states_at_300_K_per_cm3": 6.8e+20, "distance_to_the_next_conduction_band_of_its_spin_eV": 0.0, "hole_mass_mₑ": 3.3, "hole_masses_by_direction_mₑ": {"in the ab plane": 2.2, "along c": 44}, "hole_density_of_states_mass_mₑ": 10, "effective_density_of_valence_states_at_300_K_per_cm3": 8.3e+20, "distance_to_the_next_valence_band_of_its_spin_eV": 0.0}, "ground_state": {"method": "r²SCAN+U", "program": "dft", "energy_above_hull_meV_per_atom": 0, "magnetic_order": "antiferromagnetic"}, "notes_on_the_results": {"notes": ["Electrons: 3.64 mₑ in the ab plane and 54 along c, with a harmonic mean of 5.28. Their density-of-states mass, with all bands and valleys, is 8.98 mₑ. At the edge's own wavevector, the next band of its spin lies 0.13 eV higher. Among the states within 0.1 eV of the edge, that vertical distance falls to zero.", "The gap of these bands, 1.15 eV, is well under HSE06's, 2.39, but HSE06 can overstate the gaps of such compounds, so either may be the nearer.", "The magnetic cell is twice as large as the crystal's primitive cell. That folds the bands, so the next band can be the same one, brought from another wavevector.", "The remaining notes are on the crystal's structure and ground state.", "The ground state's band edges weren't searched for again with spin–orbit coupling, so its gap with that may be too wide.", "The crystal has moments on Os, which has no U, and in our tests on such compounds the gap in r²SCAN+U was typically a third of HSE06's."], "on_the_method": {"known_error": "We have no test on magnets or on bands as narrow as its electrons' and holes', whose masses depend strongly on the functional and the U, and whose real carriers often hop as small polarons."}}, "run_times": {"this_property": ["r²SCAN+U single point with band energies, 6 runs (30 atoms, 144 k-points, spin-polarised): from 28 s (bands at 19 k-points) to 2.8 min (bands at 320 k-points) on 16 vCPUs (Intel Xeon), summing to 11 min.", "BoltzTraP2, band interpolation and Boltzmann transport (30 atoms, 24 bands, 487 irreducible k-points): 14 s on 4 vCPUs (Intel Xeon).", "Together these used 3.0 vCPU-hours."]}}